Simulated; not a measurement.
{"formula": "La5MgSn3", "space_group": "P6_3/mcm", "property": "relaxed structure and formation energy", "method": {"name": "r²SCAN", "program": "dft", "known_error": "On alloys and other crystals with few anions or none in our tests, it missed measured formation enthalpies by 0.05 eV per atom and volumes by 1.5% on average. Its competing phases and elements may have used any of our builds. Put on one zero, their energies agreed within 0.13 meV per atom in nine of ten, but about one magnetic run in fifty ended in another state."}, "notes": ["A learned potential took the relaxation's first steps, and DFT finished it. No distortion of lower symmetry was looked for, except any that an order of spins or orbitals brings, so the crystal may be unstable against one.", "The values with spin–orbit coupling rest on a further run, with no atom moved and the spins started along c. All the others leave it out.", "The hull is built from a list of measured and predicted phases of these elements, in the same method. Most of those were relaxed by a learned potential and then loosely by DFT, which in a few left the potential's cell as it was.", "The states at the Fermi level are averaged over about 0.1 eV.", "A label such as La1 counts that element's sites, in the structure's order.", "The formation energy is relative to double hcp La, hcp Mg and grey Sn.", "Our list of phases has no other structure of this formula, so none was compared.", "r²SCAN puts grey tin, the reference for Sn, about 0.1 eV per atom too far below white tin, the metal (against the real difference in Mehl et al., arXiv:2010.07168). So a metal's formation energy can be about 0.1 eV too high for each Sn atom, as our fit to measured intermetallics also finds, with a wide scatter. That changes its energy above the hull only where elemental Sn is a competing phase.", "r²SCAN can give a metal moments that are too large, or that the real one lacks, and can choose the wrong order."], "structure": {"cell": {"a": 9.832, "c": 6.861}, "sites": [["La", "4d", "1/3", "2/3", 0], ["La", "6g", 0.2986, 0, 0.25], ["Mg", "2b", 0, 0, 0], ["Sn", "6g", 0.6395, 0, 0.25]], "relaxed_in": "r²SCAN", "before_relaxation": {"source": "a calculated one from the Alexandria database", "space_group": "P6_3/mcm", "cell": {"a": 9.814, "c": 6.812}, "sites": [["La", "4d", "1/3", "2/3", 0], ["La", "6g", 0.2992, 0, 0.25], ["Mg", "2b", 0, 0, 0], ["Sn", "6g", 0.6396, 0, 0.25]]}}, "values": {"formation_energy_eV_per_atom": -0.722, "energy_above_hull_meV_per_atom": 35, "cohesive_energy_eV_per_atom": 4.18, "band_gap_eV": 0.0, "states_at_fermi_level_per_eV_per_atom": 0.55, "unenhanced_sommerfeld_coefficient_mJ_per_K2_per_mol_of_atoms": 1.3, "density_g_per_cm3": 6.22, "volume_Å3_per_atom": 31.91, "magnetic_order": "ferromagnetic", "kind_of_order_is_decided_in_this_method": true, "net_moment_μB_per_formula_unit": 2.83, "formation_energy_with_spin_orbit_eV_per_atom": -0.724, "band_gap_with_spin_orbit_eV": 0.0, "states_at_fermi_level_with_spin_orbit_per_eV_per_atom": 0.55, "dimensions_of_bonding": 3, "is_polar": false, "nearest_neighbours_Å": {"La–Sn": 3.28, "La–Mg": 3.4, "La–La": 3.43}, "neighbours": {"La1": "8 La (2 at 3.43 and 6 at 3.86 Å) and 6 Sn at 3.59 Å", "La2": "5 Sn (2 at 3.28, 1 at 3.35 and 2 at 3.48 Å), 2 Mg at 3.40 Å and 4 La at 3.86 Å", "Mg": "6 La at 3.40 Å and 2 Mg at 3.43 Å", "Sn": "9 La at 3.28 to 3.59 Å"}, "shortest_distances_of_other_pairs_Å": {"Mg–Sn": 3.94}, "lowest_mixture_of_other_formulas": [{"formula": "La5Sn3", "space_group": "P6_3/mcm", "share_of_atoms": 0.593, "formation_energy_eV_per_atom": -0.832, "structure_is_from": "the Materials Project"}, {"formula": "La4Sn3", "space_group": "I-43d", "share_of_atoms": 0.259, "formation_energy_eV_per_atom": -0.931, "structure_is_by_analogy": true}, {"formula": "LaMg3", "space_group": "Fm-3m", "share_of_atoms": 0.148, "formation_energy_eV_per_atom": -0.152, "structure_is_from": "the Materials Project"}], "energy_above_that_mixture_meV_per_atom": 35}, "notes_on_the_results": {"notes": ["The relaxed crystal is itself among the listed phases, one from Alexandria."]}, "run_times": {"relaxation_and_ground_state": ["The learned potential PET-MAD, first guess at the structure, which DFT may not use (18 atoms): 12 s on 4 vCPUs (AMD EPYC).", "r²SCAN single point, 2 runs (18 atoms): 23 s (96 k-points, light settings) and 50 s (36 k-points, spin-polarised) on 4 vCPUs (AMD EPYC).", "r²SCAN single point, 12 runs (spin-polarised): from 16 s (18 atoms, 96 k-points, light settings) to 3.0 min (36 atoms, 105 k-points) on 16 vCPUs (AMD EPYC), summing to 12 min.", "r²SCAN relaxation (18 atoms, 96 k-points, spin-polarised, 5 steps): 34 s on 16 vCPUs (AMD EPYC).", "r²SCAN single point, 2 runs (18 atoms, 96 k-points, spin-polarised, light settings): 1.8 to 4.8 min each on 16 vCPUs (AMD EPYC).", "r²SCAN single point with band energies (18 atoms, 175 k-points, bands at 68 k-points, spin-polarised): 91 s on 16 vCPUs (AMD EPYC).", "r²SCAN single point with density of states (18 atoms, 45 k-points, 360-point k-mesh for the density of states, spin-polarised): 37 s on 16 vCPUs (AMD EPYC).", "r²SCAN+SOC single point with density of states (18 atoms, 45 k-points, 360-point k-mesh for the density of states): 2.0 min on 16 vCPUs (AMD EPYC).", "Together these used 6.4 vCPU-hours."]}}